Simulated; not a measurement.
{"title": "Self-diffusion of Al in Ni₂Al₃, by Al vacancies", "series": ["Guests in Ni₂Al₃, on the Al site"], "method": "Plane-wave PAW DFT in our DFT code, in a neutral periodic cell of the ideal crystal, of fixed size, at 0 K, with no zero-point energy or spin–orbit coupling. The learned potential PET-MAD-S 1.6 proposed starting structures, and gives none of the values. r²SCAN relaxed them with quicker settings: a 2×2×2 k-mesh, a smearing of 0.2 eV, coarser grids, larger cores for a host's late metals, and plane waves that fade out around 390 eV. r²SCAN's energies are single points at those structures, on a 6×6×6 mesh (interpolated from a coarser one) with that cutoff at 510 eV and a search for lower electronic and magnetic states, and are extrapolated from a smearing of 0.1 eV to none. PBEsol, RPBE and optB86b-vdW gave single points on the coarse mesh, with spin only where r²SCAN has moments and with those structures stretched to each one's own lattice, and take r²SCAN's correction for the mesh.", "search": "The potential found 23 forms and tried 60 paths between them. r²SCAN then made 16 relaxations, screened the saddles that could matter by single points, and made 9 climbing-image elastic bands, from bent starts. No saddle's vibrations were calculated. The search allows one vacancy, within 5.2 Å of the guest, and at most one host atom on a wrong site, so it leaves out clusters of vacancies. This is diffusion through the perfect lattice, while in a real film grain boundaries are often much faster.", "definitions": "The guest is one marked atom of the host's. The migration barrier is the highest saddle of the lowest path found on which the guest can travel without end, over the defect's lowest form. The activation energy also has the cost of making the vacancy. A removed host atom goes to a reservoir at either of two limits. Each is where the host meets that pure element (face-centred cubic Ni; face-centred cubic Al) or, if that comes first, where the other element's vacancies cost nothing. Each method has its own limits, which are named as in r²SCAN. These are outer bounds, which ignore antisites, the host's other compounds and any that the guest would form. A relaxation volume is by how much the defect would swell the crystal at a fixed shape (which the bulk modulus also assumes), and directions are on the conventional cell's three axes.", "known_errors": "Against measurements, the main method's activation energies with equilibrium vacancies, taken at a pure element's chemical potential or midway between the two and not at these records' narrower limits, were 51% off on average (2.25 eV, and at worst 101% too high, for Mo in MoSi₂) for 10 cases in TiC, ZrC, NbC, NiAl, MoSi₂, TiSi₂, CoSi₂ and TiN, and 9 were too high. That misses our mark for the values. The other functionals erred alike. The cell's size and the search's limits explain a part. The rest, which wasn't tested, is probably that real samples are off stoichiometry, and diffuse by clusters of defects or along boundaries. So diffusion in a real film may be many decades faster. The barrier wasn't checked apart from the other terms. In tests, a final mesh 1.6 times as dense moved 9 barriers by 0.01 eV on average (0.4% of their size, and 0.03 eV at most), and 21 vacancies' formation energies by 0.03 eV on average (1.4% of their size, and 0.13 eV at most). Cells of twice the size moved 14 barriers by 0.09 eV on average (3.0% of their size, and 0.39 eV at most), and 12 vacancies' formation energies by 0.07 eV on average (2.3% of their size, and 0.29 eV at most). VASP in our DFT code's place moved 7 barriers by 0.01 eV on average (0.3% of their size, and 0.02 eV at most), and 4 vacancies' formation energies by 0.01 eV on average (0.3% of their size, and 0.02 eV at most). The search can miss a lower path or form. Of 53 routes that a test searched again, twice as hard and with other potentials, 4 ended with a saddle or a resting form over 0.1 eV lower, and 2 with one that much higher, by up to 23% of the barrier. ", "host": {"name": "Ni₂Al₃", "structure": "Ni₂Al₃ type", "space_group": "P-3m1 (164)", "r²SCAN lattice constants, Å": [4.005, 4.005, 4.869], "r²SCAN bulk modulus, GPa": 145, "supercell": "90 sites, at least 11.96 Å from their images", "formation energy, eV per atom": {"r²SCAN": -0.64, "PBEsol": -0.62, "RPBE": -0.6, "optB86b-vdW": -0.62}, "r²SCAN mean Bader charges, e": {"Ni": -2.75, "Al": 1.83}, "r²SCAN chemical potentials, in eV from the pure elements'": {"Ni-rich": {"Ni": 0.0, "Al": -1.06}, "Al-rich": {"Ni": -1.6, "Al": 0.0}}}, "values": {"migration barrier, eV": {"r²SCAN": 0.73, "PBEsol": 0.55, "RPBE": 0.64, "optB86b-vdW": 0.56}, "vacancy's formation energy, eV": {"against pure Al": {"r²SCAN": 3.22, "PBEsol": 3.15, "RPBE": 2.77, "optB86b-vdW": 2.96}, "Ni-rich": {"r²SCAN": 2.15, "PBEsol": 2.12, "RPBE": 1.78, "optB86b-vdW": 1.93}, "Al-rich": {"r²SCAN": 3.22, "PBEsol": 3.15, "RPBE": 2.77, "optB86b-vdW": 2.96}}, "activation energy with equilibrium vacancies, eV": {"Ni-rich": {"r²SCAN": 2.88, "PBEsol": 2.67, "RPBE": 2.42, "optB86b-vdW": 2.49}, "Al-rich": {"r²SCAN": 3.94, "PBEsol": 3.7, "RPBE": 3.41, "optB86b-vdW": 3.52}}, "directions": "That barrier is for travel within the (0 0 1) plane or any equivalent. A vacancy that goes further than 5.2 Å from the guest wasn't tried, and might open more directions at that barrier.", "migration barrier in all three dimensions (an upper bound), eV": {"r²SCAN": 1.04, "PBEsol": 0.91, "RPBE": 0.92, "optB86b-vdW": 0.89}, "agreement": "r²SCAN, PBEsol, RPBE and optB86b-vdW put the migration barrier from 0.55 to 0.73 eV, a spread of 25% of r²SCAN's value."}, "rates": {"about": "Each is log₁₀ of a rate in s⁻¹, as ν exp(−E/kT) with that functional's energy. ν is 4.5 THz, the frequency in a sine-shaped well of the limiting hop's r²SCAN height, length and mass. That leaves out the entropy and the number of equivalent hops, which can add two or more decades, and an error of 0.1 eV is 0.75 decades at 400 °C.", "one vacancy's passages over the highest saddle": {"100 °C": {"r²SCAN": 2.8, "PBEsol": 5.2, "RPBE": 4.1, "optB86b-vdW": 5.0}, "400 °C": {"r²SCAN": 7.2, "PBEsol": 8.5, "RPBE": 7.9, "optB86b-vdW": 8.4}, "800 °C": {"r²SCAN": 9.2, "PBEsol": 10.1, "RPBE": 9.7, "optB86b-vdW": 10.0}}}, "the lowest form, in r²SCAN": {"form": "The guest is on a site of Al, 0.0 Å from its centre. Empty site: Al (3.9 Å from the guest).", "guest's nearest atoms' distances, Å": {"Ni": [2.43, 2.44, 2.52, 2.52, 2.52], "Al": [2.71, 2.72, 2.72, 2.88, 2.88, 2.88]}, "guest's Bader charge, e": 1.8, "guest's Bader volume, Å³": 7.3, "guest's moment, μB": 0.0, "relaxation volume, Å³": -4.8, "atoms around the guest (x y z from it, Å)": "Ni 0.00 0.00 -2.43; Ni 0.03 -0.02 2.44; Ni 0.00 -2.31 -1.00; Ni 2.00 1.15 -1.00; Ni -2.00 1.16 -1.00; Al 0.03 -2.29 1.46; Al 2.00 1.12 1.46; Al -1.99 1.15 1.45; Al -2.01 -1.15 -1.71; Al 0.00 2.31 -1.71; Al 2.00 -1.15 -1.73"}, "the highest saddle, in r²SCAN": {"on a hop in which": "the guest moves 2.41 Å", "guest's nearest atoms' distances, Å": {"Ni": [2.24, 2.24]}, "guest's Bader charge, e": 1.73, "guest's Bader volume, Å³": 9.7, "guest's moment, μB": 0.0, "relaxation volume, Å³": -2.3, "atoms around the guest (x y z from it, Å)": "Ni -1.05 0.63 -1.87; Ni 1.08 -0.59 1.87; Al -2.90 -0.49 -0.69; Al 1.03 -2.76 0.69; Al -1.00 2.80 -0.69; Al 2.93 0.53 0.69; Al -0.97 -1.70 -2.39; Al -0.98 -1.69 2.39; Al 1.01 1.73 -2.39; Al 0.99 1.74 2.39; Ni 1.01 -0.56 -3.12; Ni -0.99 0.60 3.13"}, "path": {"about": "Energies here are r²SCAN's with the quicker settings, over form A, which is the lowest with the final ones. These hops can be repeated without end, and each round advances the guest by 2.0 Å along [1 0 0] on average.", "forms": {"A": {"energy, eV": 0.0, "form": "The guest is on a site of Al, 0.0 Å from its centre. Empty site: Al (3.9 Å from the guest)."}, "B": {"energy, eV": 0.02, "form": "The guest is on a site of Al, 0.01 Å from its centre. Empty site: Al (4.8 Å from the guest)."}, "C": {"energy, eV": 0.02, "form": "The guest is on a site of Al, 0.02 Å from its centre. Empty site: Al (4.0 Å from the guest)."}, "D": {"energy, eV": 0.02, "form": "The guest is on a site of Al, 0.16 Å from its centre. Empty site: Al (2.6 Å from the guest)."}}, "hops": [{"from": "B", "to": "C", "in which": "an atom of Al moves 2.41 Å", "top, eV": 0.69}, {"from": "C", "to": "D", "in which": "an atom of Al moves 2.41 Å", "top, eV": 0.69}, {"from": "D", "to": "D", "in which": "the guest moves 2.41 Å", "top, eV": 0.69}, {"from": "D", "to": "C", "in which": "an atom of Al moves 2.41 Å", "top, eV": 0.69}, {"from": "C", "to": "B", "in which": "an atom of Al moves 2.41 Å", "top, eV": 0.69}]}, "run_times": ["r²SCAN relaxation of the perfect supercell, in our DFT code (90 atoms): 26 s on 16 vCPUs (AMD EPYC).", "r²SCAN single points at the full cutoff, on the fine mesh with a search for lower electronic states, and on the coarse mesh, in our DFT code, 10 runs (89 to 90 atoms): 25 to 35 s each on one H100.", "single points in PBEsol, RPBE, optB86b-vdW, in our DFT code, 3 runs (89 to 90 atoms): 9 to 62 s each on one H100.", "relaxations of a reference crystal or molecule in each functional, in our DFT code, 6 runs (1 to 5 atoms): 6 to 34 s each on 8 vCPUs (AMD EPYC, Intel Xeon).", "a search for forms and paths with the learned potential PET-MAD-S 1.6, which only proposes structures (89 atoms): 457 s on 8 vCPUs (AMD EPYC).", "a stretch of the search for the lowest path, which is many r²SCAN relaxations and elastic bands, in our DFT code (89 atoms): 132 s on one H100.", "a search for single sites' forms with the learned potential PET-MAD-S 1.6, which only proposes structures (89 atoms): 449 s on 4 vCPUs (AMD EPYC).", "r²SCAN relaxations of one site, in our DFT code (89 atoms): 208 s on 8 vCPUs (AMD EPYC)."]}